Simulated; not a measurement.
{"formula": "AgSe2", "space_group": "Pa-3", "property": "optical response and colour of a metal", "method": {"name": "r²SCAN", "program": "dft", "known_error": "In our tests on 21 metals, its reflectance near 633 nm missed the measured one by 4 percentage points in the median, but by 19 to 28 in copper, TiN and AuAl₂, and in an earlier test by 38 in VN."}, "notes": ["The spectrum is that of independent particles, without local fields or spin–orbit coupling. The free electrons' damping isn't calculated, but taken as 0.1 eV. The transitions between bands are smeared by 0.1 eV, and their lifetimes, which would smooth peaks and dips, are left out.", "A reflectance is a flat surface's at normal incidence, and the colour is that of its mirror reflection in daylight. They and ε are means over polarisations. The film is free-standing and has that mean ε, and the sunlight is AM1.5G. The sphere is far smaller than the wavelength, and a value for a range is a mean over photon energy. The dip is the lowest clear local minimum from 390 to 750 nm, and its place is only rough.", "r²SCAN puts the filled d bands of Ag too high, so any transitions from them begin too low, in a true metal by some tenths of an eV.", "The lowest plasmon is taken as the first energy at which ε₁ rises through zero with an ε₂ under 2, or under 5 if that zero is sharp. The strongest peak of energy loss can lie far higher."], "structure": {"cell": {"a": 6.518}, "sites": [["Ag", "4a", 0, 0, 0], ["Se", "8c", 0.3976, 0.3976, 0.3976]], "relaxed_in": "r²SCAN", "starting_structure": "a calculated one, made by putting other elements into a structure from the Materials Project or the Crystallography Open Database and relaxing it with the learned potential PET-OMat"}, "values": {"unscreened_plasma_energy_of_free_electrons_eV": 4.0, "lowest_plasmon_eV": 1.7, "interband_onset_eV": null, "width_of_clear_window_above_plasmon_eV": 0.0, "reflectance_percent": {"450 nm": 26, "550 nm": 21, "633 nm": 13, "650 nm": 11}, "permittivity_at_633_nm": {"ε1": 3.1, "ε2": 2.2}, "dip_in_reflectance": {"wavelength_nm": 670, "reflectance_percent": 10}, "interband_ε2": {"0.5 eV": 20, "0.75 eV": 12, "1 eV": 7.8, "1.25 eV": 3.9, "1.5 eV": 2.4, "2 eV": 2.1, "3 eV": 5.4, "5 eV": 5.8}, "colour_CIELAB": {"L*": 52, "a*": -8, "b*": -10, "C*": 13}, "sunlight_absorbed_by_an_opaque_piece_percent": 57, "daylight_through_a_10_nm_film_percent": 67, "absorption_of_a_small_sphere_in_water_um2_per_um3": {"400 to 700 nm": 14, "700 to 1350 nm": 24}, "mean_interband_ε2_from_800_to_2500_nm": 8.4}, "ground_state": {"method": "r²SCAN", "program": "dft", "energy_above_hull_meV_per_atom": 0, "magnetic_order": "none"}, "notes_on_the_results": {"notes": ["With the transitions between bands, the lowest plasmon lies at 1.70 eV, where the mean ε₁ rises through zero and ε₂, with the free electrons' part, is 2.2. With such a loss a zero counts only if its width is under a fifth of its energy, and this one's width is 0.34 eV.", "Up to 8 eV, the mean ε₂ of the transitions between bands has local peaks of 5.7 at 2.7 eV and 8.8 at 6.4 eV. It is already over 1 at 0.3 eV, the lowest energy that is looked at, so no onset is given. It is over 1 at the plasmon, so no clear window, in which it would stay under 1, opens there.", "Between 0.5 and 5 eV, a small sphere of it in water absorbs with its most prominent peak at 1.49 eV, where its cross-section for each volume is 52 μm² per μm³ and ε is −3.0 + 2.9i. The sphere's plasmon needs ε₁ near −3.5 and a small ε₂."]}, "run_times": {"this_property": ["r²SCAN single point with independent-particle optics (12 atoms, 250 k-points, 182 bands, k·p interpolation between the k-points): 98 s on 4 vCPUs (Intel Xeon)."]}}